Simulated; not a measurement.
{"formula": "Ba4CaCu2Cr4F28", "space_group": "C2", "property": "electric field gradients and quadrupole couplings", "method": {"name": "r²SCAN+U (U = 3 eV on Cu and 1 eV on Cr)", "program": "dft", "known_error": "In our tests on 74 crystals, none a known magnet or with a U, 83 quadrupole couplings lay typically 10% from the measured ones, but small ones can be far off, and in four salts with nearly degenerate d orbitals Fe's Mössbauer splittings were mostly 1.6 to 3 times too large."}, "notes": ["The gradients are for atoms at rest. Vzz is the tensor's principal value of largest size. A coupling is the size of eQVzz/h, for the isotope's tabulated quadrupole moment Q (Stone, IAEA, INDC(NDS)-0833, 2021). A site's number counts its element's sites in the structure's order.", "The gradients are those of the magnetic state, whose order, uneven filling of the orbitals or slight distortion can give a site a gradient or an asymmetry that the structure's symmetry forbids. Where it makes a site's atoms differ, the largest is given. An NQR line leaves out the hyperfine field of that order, which would split it.", "The remaining notes are on the crystal's structure and ground state.", "In our tests on five chlorides and bromides, the gap in r²SCAN with a U was up to 1.5 eV too narrow. We have tested no fluoride, whose gap may be several eV too narrow.", "r²SCAN+U can choose the wrong magnetic order, or give one to a crystal that really has none."], "caution": "Some of these results are doubtful; see the notes after them.", "structure": {"cell": {"a": 13.876, "b": 5.28, "c": 14.799, "beta": 91.52}, "sites": [["Ba", "4c", 0.1788, 0, 0.372], ["Ba", "4c", 0.1882, 0.12, 0.8717], ["Ca", "2a", 0, 0.6284, 0], ["Cu", "4c", 0.0059, 0.557, 0.2512], ["Cr", "4c", 0.1249, 0.0354, 0.6295], ["Cr", "4c", 0.1222, 0.0703, 0.1237], ["F", "4c", -0.007, 0.1139, 0.4073], ["F", "4c", 0.0074, 0.9834, 0.9069], ["F", "4c", 0.0522, 0.4937, 0.8628], ["F", "4c", 0.0649, 0.6137, 0.3614], ["F", "4c", 0.0777, 0.8626, 0.7318], ["F", "4c", 0.0864, 0.2516, 0.2308], ["F", "4c", 0.1227, 0.3507, 0.042], ["F", "4c", 0.1393, 0.7564, 0.5651], ["F", "4c", 0.1319, 0.3252, 0.7009], ["F", "4c", 0.1349, 0.779, 0.1997], ["F", "4c", 0.1598, 0.8557, 0.0256], ["F", "4c", 0.1816, 0.2165, 0.5366], ["F", "4c", 0.2467, 0.6329, 0.8464], ["F", "4c", 0.2458, 0.9811, 0.6798]], "relaxed_in": "r²SCAN+U (U = 3 eV on Cu and 1 eV on Cr)", "starting_structure": "a calculated one from the Materials Project"}, "values": {"sites": {"Ba1": {"Vzz_1e21_V_per_m2": -6.56, "asymmetry": 0.86, "isotope": "137Ba", "quadrupole_coupling_size_MHz": 37.4, "highest_NQR_line_MHz": 20.9}, "Ba2": {"Vzz_1e21_V_per_m2": 5.34, "asymmetry": 0.39, "isotope": "137Ba", "quadrupole_coupling_size_MHz": 30.5, "highest_NQR_line_MHz": 15.6}, "Ca": {"Vzz_1e21_V_per_m2": 2.22, "asymmetry": 0.6, "isotope": "43Ca", "quadrupole_coupling_size_MHz": 2.19, "highest_NQR_line_MHz": 0.452}, "Cu": {"Vzz_1e21_V_per_m2": -18.1, "asymmetry": 0.74, "Vzz_axis": "at 89° to its shortest bond (to F)", "isotope": "63Cu", "quadrupole_coupling_size_MHz": 96.1, "highest_NQR_line_MHz": 52.3}, "Cr1": {"Vzz_1e21_V_per_m2": -8.91, "asymmetry": 0.27, "isotope": "53Cr", "quadrupole_coupling_size_MHz": 32.3, "highest_NQR_line_MHz": 16.4}, "Cr2": {"Vzz_1e21_V_per_m2": 1.99, "asymmetry": 0.92, "isotope": "53Cr", "quadrupole_coupling_size_MHz": 7.23, "highest_NQR_line_MHz": 4.09}, "F1": {"Vzz_1e21_V_per_m2": 9.11, "asymmetry": 0.96}, "F2": {"Vzz_1e21_V_per_m2": 7.84, "asymmetry": 0.44}, "F3": {"Vzz_1e21_V_per_m2": 9.11, "asymmetry": 0.41}, "F4": {"Vzz_1e21_V_per_m2": 11.0, "asymmetry": 0.23}, "F5": {"Vzz_1e21_V_per_m2": 11.1, "asymmetry": 0.52}, "F6": {"Vzz_1e21_V_per_m2": 9.42, "asymmetry": 0.63}, "F7": {"Vzz_1e21_V_per_m2": 6.95, "asymmetry": 0.14}, "F8": {"Vzz_1e21_V_per_m2": 8.85, "asymmetry": 0.87}, "F9": {"Vzz_1e21_V_per_m2": 8.66, "asymmetry": 0.47}, "F10": {"Vzz_1e21_V_per_m2": 6.32, "asymmetry": 0.34}, "F11": {"Vzz_1e21_V_per_m2": 6.68, "asymmetry": 0.2}, "F12": {"Vzz_1e21_V_per_m2": 10.3, "asymmetry": 0.34}, "F13": {"Vzz_1e21_V_per_m2": 6.97, "asymmetry": 0.31}, "F14": {"Vzz_1e21_V_per_m2": 8.61, "asymmetry": 0.45}}}, "ground_state": {"method": "r²SCAN+U", "program": "dft", "energy_above_hull_meV_per_atom": 24, "magnetic_order": "ferrimagnetic", "kind_of_order_is_decided_in_this_method": false}, "notes_on_the_results": {"notes": ["By Löwdin's projections, Cu's d orbitals hold 9.16 electrons, and dxy + dx²−y² − (dxz + dyz)/2 − dz² is −0.69, with z along the axis of Vzz. These counts move charge from anions to cations, so they compare only between sites with like neighbours, and to about 0.03 electron. A positive imbalance makes Vzz more positive, but uneven p orbitals, which aren't counted, often outweigh it.", "Where the asymmetry is near 1, Vzz's sign and axis say little.", "The remaining notes are on the crystal's structure and ground state.", "The crystal's relaxation moved far from the starting structure.", "The magnetic order is undecided, since the lowest states are too close to rank with confidence.", "The electrons with a U may settle in several states, and this is the lowest that a search found in this cell."]}, "run_times": {"this_property": ["r²SCAN+U single point with electric field gradients (39 atoms, 80 k-points, spin-polarised): 3.9 min on 16 vCPUs (AMD EPYC).", "r²SCAN+U single point (39 atoms, 80 k-points, spin-polarised): 4.4 min on 16 vCPUs (AMD EPYC).", "Together these used 2.2 vCPU-hours."]}}